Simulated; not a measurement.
{"formula": "NiPtZn3Sn2", "space_group": "P6_3/mmc", "property": "optical response and colour of a metal", "method": {"name": "r²SCAN", "program": "dft", "known_error": "In our tests on 21 metals, its reflectance near 633 nm missed the measured one by 4 percentage points in the median, but by 19 to 28 in copper, TiN and AuAl₂, and in an earlier test by 38 in VN."}, "notes": ["The spectrum is that of independent particles, without local fields or spin–orbit coupling. The free electrons' damping isn't calculated, but taken as 0.1 eV. The transitions between bands are smeared by 0.1 eV, and their lifetimes, which would smooth peaks and dips, are left out.", "A reflectance is a flat surface's at normal incidence, and the colour is that of its mirror reflection in daylight. They and ε are means over polarisations. The film is free-standing and has that mean ε, and the sunlight is AM1.5G. The sphere is far smaller than the wavelength, and a value for a range is a mean over photon energy. The dip is the lowest clear local minimum from 390 to 750 nm, and its place is only rough.", "The lowest plasmon is taken as the first energy at which ε₁ rises through zero with an ε₂ under 2, or under 5 if that zero is sharp. The strongest peak of energy loss can lie far higher. Over 8 eV ε₁ often grazes zero, so the plasmon can be many eV wide, and another zero could have counted. Its energy hasn't been tested against measurement."], "structure": {"cell": {"a": 4.224, "c": 15.436}, "sites": [["Ni", "2c", "1/3", "2/3", 0.25], ["Pt", "2a", 0, 0, 0], ["Zn", "2d", "1/3", "2/3", 0.75], ["Zn", "4e", 0, 0, 0.1716], ["Sn", "4f", "1/3", "2/3", 0.0797]], "relaxed_in": "r²SCAN", "starting_structure": "a calculated one, made by putting other elements into a structure from the Materials Project or the Crystallography Open Database and relaxing it with the learned potential PET-OMat"}, "values": {"unscreened_plasma_energy_of_free_electrons_eV": 5.67, "least_unscreened_plasma_energy_over_polarisations_eV": 4.83, "polarisation_of_plasmon_and_onset": "across c", "lowest_plasmon_eV": 14.09, "interband_onset_eV": null, "reflectance_percent": {"450 nm": 56, "550 nm": 55, "633 nm": 53, "650 nm": 53}, "permittivity_at_633_nm": {"ε1": 0.23, "ε2": 19}, "dip_in_reflectance": {"wavelength_nm": 620, "reflectance_percent": 53}, "interband_ε2": {"0.5 eV": 54, "0.75 eV": 23, "1 eV": 13, "1.25 eV": 16, "1.5 eV": 25, "2 eV": 19, "3 eV": 16, "5 eV": 7.8}, "colour_CIELAB": {"L*": 79, "a*": -3, "b*": -1, "C*": 3}, "sunlight_absorbed_by_an_opaque_piece_percent": 38, "daylight_through_a_10_nm_film_percent": 20, "width_of_hyperbolic_range_eV": 0.0, "absorption_of_a_small_sphere_in_water_um2_per_um3": {"400 to 700 nm": 14, "700 to 1350 nm": 5.9}, "mean_interband_ε2_from_800_to_2500_nm": 22}, "ground_state": {"method": "r²SCAN", "program": "dft", "energy_above_hull_meV_per_atom": 7, "magnetic_order": "none"}, "notes_on_the_results": {"notes": ["The free electrons' plasma energy is 5.67 eV (6.1 across c and 4.8 along c). The plasmon is given for light polarised across c, where the crystal conducts best. That polarisation's ε₁ first rises through zero at 1.87 eV, but with an ε₂ of 16 that is too damped to count as a plasmon. The lowest zero that is sharp, or has little loss, is the plasmon at 14.09 eV.", "Up to 8 eV, the mean ε₂ of the transitions between bands has a local peak of 26 at 1.6 eV. For light polarised across c, the ε₂ of the transitions between bands is already over 1 at 0.3 eV, the lowest energy that is looked at, so no onset is given. A clear window, in which it stays under 1 just above the plasmon, is looked for only where the plasmon lies under 5 eV.", "At 633 nm, by axis, ε is 2.0 + 18i across c and −3.3 + 23i along c. Depending on the polarisation, it reflects 50% across c and 59% along c, a contrast of 9 points.", "The absorption of a small sphere of it in water has no strong, clear peak between 0.5 and 5 eV, but rises to 69 μm² per μm³ by 5 eV. The sphere's plasmon needs ε₁ near −3.5 and a small ε₂.", "From 1.02 eV to 1.65 eV, ε₁ is negative for one polarisation and positive for another, and that is the widest of several such stretches. But to count as hyperbolic it has to be larger in size than ε₂ in both, and no such range is 0.05 eV wide. Within that stretch it comes nearest at 1.25 eV, where ε is −9.9 + 16i across c and 12 + 22i along c."]}, "run_times": {"this_property": ["r²SCAN single point with independent-particle optics (14 atoms, 300 k-points, 193 bands, k·p interpolation between the k-points): 2.2 min on 4 vCPUs (AMD EPYC)."]}}